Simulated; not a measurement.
{"formula": "CdInPS", "space_group": "R3m", "property": "point defect", "of": {"defect": "Li on Cd's site"}, "method": {"name": "HSE06 supercell at one k-point, with the atoms held where r²SCAN+rVV10 left them after a search in PBEsol, and corrected for its size", "program": "VASP 6.6.1, with our DFT code for the band gap and the permittivities, and pydefect 0.10.1 for the correction", "known_error": "Only two deep acceptors' levels were checked, which were 0.06 and 0.13 eV deeper than measured; it binds localised holes less deeply than our study in r²SCAN, by up to 2 eV in the widest gaps."}, "notes": ["Charges from +1 to −1 were calculated, in a supercell of 48 atoms whose images lie 11.0 Å apart. There, at one mean-value k-point, away from Γ, VASP relaxed ten defect structures with PBEsol, and then, with r²SCAN+rVV10, the best at each charge that the defect held. A relaxation stops, often at its first step in the second functional, once it is predicted to gain under 4 meV more in the first or 8 meV in the second, and that gain is counted. One that runs out of steps may have up to 50 meV left. The size correction (after Kumagai and Oba) uses a static permittivity of 10.6 to 10.8 by axis.", "Only the nearest neighbours are listed, so longer bonds may be left out.", "The remaining notes are on the crystal's structure and ground state.", "The gap in r²SCAN+rVV10 is typically 20 to 30% too narrow, by our tests."], "caution": "Some of these results are doubtful; see the notes after them.", "structure": {"cell": {"a": 4.148, "c": 20.371}, "sites": [["Cd", "3a", 0, 0, 0], ["In", "3a", 0, 0, 0.4966], ["P", "3a", 0, 0, 0.1242], ["S", "3a", 0, 0, 0.6208]], "relaxed_in": "r²SCAN+rVV10", "starting_structure": "a calculated one, made by putting other elements into a structure from the Materials Project or the Crystallography Open Database and relaxing it with the learned potential PET-OMat"}, "values": {"host_band_gap_eV": 1.58, "stable_charges": [0, -1], "further_charges_may_be_stable": true, "transition_levels": [{"charges": "0/-1", "above_valence_band_eV": null, "below_conduction_band_eV": null}]}, "ground_state": {"method": "r²SCAN+rVV10", "program": "our DFT code", "energy_above_hull_meV_per_atom": 12, "magnetic_order": "none"}, "notes_on_the_results": {"notes": ["VASP then ran HSE06 on two of the defect's structures and on the perfect cell, with the atoms held. Those are the states that were stable in r²SCAN or might become so, and the hybrid hasn't tested any other charge. The valence-band top is the perfect cell's highest level, moved by r²SCAN's step from its k-point to the true top, and the gap of 1.6 eV is HSE06's by our DFT code.", "A carrier is widely spread in the hybrid. In so small a cell its exchange with itself and the size correction then make its level too deep, so that isn't settled. In our tests such acceptors came out 0.15 to 0.35 eV deeper than measured.", "As the Fermi level rises through the gap, the defect's charge goes from 0 to −1. (0/−1) isn't settled, and came out 0.12 eV above the valence-band top and 1.46 eV below the conduction-band bottom. No positive state was found to be stable in the gap (but no starting structure put a second hole into the first one's distortion).", "Counting from the valence-band top, the study from r²SCAN+rVV10's energies, in the same gap, has (0/−1) at 0.28 eV. That study's energy at a charge of 0 isn't plain r²SCAN's, whose self-interaction tends to spread a carrier. The trapped hole's energy is taken from its orbital, as calculated in the same structure without that carrier.", "At a charge of −1, it has 3 S at 2.45 Å and 1 P at 2.51 Å, where Cd had 1 P at 2.53 Å and 3 S at 2.57 Å. At a charge of 0, with one unpaired electron and 66% of the atoms' spin on one P, it has 3 S at 2.41 Å, where Cd had 1 P at 2.53 Å and 3 S at 2.57 Å (of which 1 P is now 2.99 Å away), and lies 0.3 Å off the site.", "At a charge of 0 a carrier has a wide orbital, which in so small a cell gains up to 0.11 eV too much by exchange with itself, so it may be bound that much less."]}, "run_times": {"this_property": ["Our DFT code, r²SCAN single point, 2 runs (4 atoms): 5 s (108 k-points) and 9 s (392 k-points) on 4 vCPUs (AMD EPYC).", "Our DFT code, r²SCAN single point with band energies, 2 runs (4 atoms, 108 k-points): 5 s (bands at 3 k-points) and 8 s (bands at 68 k-points) on 4 vCPUs (AMD EPYC).", "Our DFT code, HSE06 single point (4 atoms, 196 k-points): 12 s on 16 vCPUs (AMD EPYC).", "Our DFT code, r²SCAN single point with band energies (4 atoms, 196 k-points, bands at 4 k-points): 5 s on 4 vCPUs (AMD EPYC 9R45).", "Our DFT code, r²SCAN DFPT Γ-point phonons, permittivity and Born charges with their ground state (4 atoms, 256 k-points, 864-point k-mesh for the density and further k-points of its own for the field's response): 62 s on 4 vCPUs (Intel Xeon 6975P-C).", "pydefect, finite-size charge corrections, 13 runs: 2 to 3 s each on 4 vCPUs (AMD EPYC), summing to 35 s.", "Its runs, timed or not, include those on the perfect crystal, and the semilocal search for the defect's structures."]}}